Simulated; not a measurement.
{"subject": "Segregation of Zn in place of Cu to the coincidence interface of Al-terminated θ-CuAl2(001) with TiN(001)", "series": ["Guests in place of Cu at the coincidence interface of Al-terminated θ-CuAl2(001) with TiN(001), in which the guest changes", "Zn in place of Cu at the interfaces of CuAl2 (θ phase), in which the other material or the faces that meet changes"], "method": "Plane-wave PAW r²SCAN, at a cutoff of 510 eV, with no spin–orbit coupling, zero-point energy or entropy. The periodic cell has 136 sites and one guest for every 0.72 nm² of the interface, 8.5 Å from its images. Its size is fixed, and its second interface, whose atoms are held, is 15.1 Å away across the CuAl2. The learned potential PET-MAD proposed forms at the interface from 14 starts. r²SCAN relaxed 1 of those forms, mostly the likeliest to be lowest. The perfect crystal, in a cell of 96 sites, was searched likewise. Throughout, the perfect crystal included, the guest replaces one Cu atom. It may prefer another sort of site, which isn't compared here. A guest beside a vacancy wasn't tried, and a large one may lie lower there. Nor was it tried on the sites of the TiN or inside that, where it may lie lower. Relaxations ran to 0.015 eV/Å, looser than the program's default, on 5 k-points with a Gaussian smearing of 0.25 eV. Each energy is a single point on 35 k-points, at a smearing of 0.15 eV, with a search for lower electronic states, extrapolated to no smearing. In those the program solves a few k-points and interpolates to the rest, which isn't its default, and the search's trials take a coarser mesh. The other cells' meshes are about as dense. The other methods are such single points on r²SCAN's lowest structures, scaled to their own volume of CuAl2: PBEsol (480 eV, lengths × 1.0011) and RPBE (480 eV, lengths × 1.0199). Neighbours are an element's atoms up to 1.25 times as far as its nearest. A Bader charge is left out where the program warned that the basins are ill-defined. A segregation energy is a form's energy less that of the guest's lowest form in the perfect crystal, so a negative one means that the interface binds it. Whether the guest would dissolve or precipitate isn't tested.", "known_errors": "In our tests on 6 cases at interfaces, twice the area moved the lowest segregation energy by 0.04 eV on average (8% of the mean size, and at most 0.11 eV), and the change in the work of separation by 0.07 eV on average (8% of the mean size, and at most 0.18 eV). Harder searches on other potentials found a form over 0.05 eV lower, in the bulk or at the interface, in none of 20 random cases, and on the faces in 4 of 20. None of those tests had a compound wire or SiO2. ", "lab_check": "Too few measurements could be compared to pass or fail our segregation energies at interfaces. Against the only one, a loosely measured enthalpy at Al's interface with Al₂O₃, r²SCAN bound the guest too weakly, by 57% of the measured size.", "clean_interface": {"method": "r²SCAN", "surface_cells_of_wire_and_partner": [1, 4], "angle_between_their_shortest_lattice_vectors_deg": 0.0, "wire_strain_percent": 0, "partner_principal_strains_percent": [0.3, 0.3], "wire_thickness_A": 15.1, "partner_thickness_A": 8.5, "wire_atoms_in_a_full_layer": 12, "wire_atoms_added_at_the_interface": 0, "wires_outer_layers": [{"atoms": 8, "spacing_from_the_partners_first_layer_A": 2.02}, {"atoms": 4, "spacing_from_the_partners_first_layer_A": 3.23}], "pairs_across_the_interface": {"Al-N": {"shortest_A": 1.96, "within_2.3_A": {"pairs_per_nm2": 11.1, "mean_A": 1.96}}, "Al-Ti": {"shortest_A": 2.92, "within_3.37_A": {"pairs_per_nm2": 44.4, "mean_A": 2.97}}, "Cu-N": {"shortest_A": 3.82}, "Cu-Ti": {"shortest_A": 3.28, "within_3.5_A": {"pairs_per_nm2": 5.6, "mean_A": 3.28}}}, "work_of_separation_J_m2": 1.68, "work_of_adhesion_against_a_perfect_face_J_m2": 1.68, "work_of_parting_one_layer_within_the_wire_J_m2": 2.53, "found_by": "learned potentials' searches over translations and the number of the wire's formula units, with the lowest forms relaxed in r²SCAN. The orientation and termination were chosen, and the interface was kept sharp."}, "in_the_perfect_crystal": [{"form": "in place of Cu", "r²SCAN": {"site_without_the_guest": {"neighbours": "2 Cu at a mean 2.40 Å and 8 Al at a mean 2.56 Å", "Voronoi_volume_A3": 12.1}, "guest_to_neighbours_A": {"Cu": [2.39, 2.39], "Al": [2.62, 2.62, 2.62, 2.62, 2.62, 2.62, 2.62, 2.62]}, "guest_Voronoi_volume_A3": 12.9, "largest_move_of_the_host_A": 0.07, "guest_Bader_charge_e": -1.51}}], "at_the_interface": [{"form": "in place of Cu, 2.2 Å from the plane", "such_places_per_nm2": 5.55, "r²SCAN": {"site_without_the_guest": {"neighbours": "8 Al at a mean 2.55 Å, 1 Cu at a mean 2.51 Å and 1 Ti at a mean 3.28 Å", "Voronoi_volume_A3": 13.1}, "guest_to_neighbours_A": {"Cu": [2.46], "Al": [2.51, 2.51, 2.51, 2.51, 2.7, 2.71, 2.71, 2.71], "Ti": [3.35]}, "guest_Voronoi_volume_A3": 13.8, "largest_move_of_the_host_A": 0.09, "segregation_energy_eV": 0.19}}], "lowest_form": {"segregation_energy_eV": {"r²SCAN": 0.19, "PBEsol": 0.17, "RPBE": 0.17}, "agreement": "The methods agree on the sign. In r²SCAN, PBEsol and RPBE the guest prefers the bulk. They span 0.02 eV, or 11% of the largest."}, "cohesion": {"method": "The cell is parted between its two materials by 13 Å of vacuum, with a dipole correction, and relaxed. The change in the work of separation is the guest's energy on the faces less that in its lowest form at the interface (Rice and Wang's measure), so a positive one strengthens it and a negative one embrittles it. This is ideal brittle parting, with no plasticity, and it matters only as far as the guest gathers there. r²SCAN relaxed 1 of the potential's forms on the faces. The two materials stay joined at the cell's second interface.", "lab_check": "This sort missed its lab check, of the sign of a guest's effect on adhesion. With the guest in the lowest form that counted on either face, r²SCAN (in some cases r²SCAN+rVV10) had the right sign in 12 of 13 cases where it lowers a measured adhesion, and in 6 of 11 where it raises one (3 of 11 before we found values on oxides' faces unsound, and stopped counting them). With the guest kept on the wire's face those were 9 of 13 and 9 of 11. Most of the measurements are loose, and a bare face can be far more reactive than a real one.", "with_the_guest_on_the_face_of_the_wire": {"form": "in place of Cu, 0.7 Å beneath the outermost plane of the face of CuAl2, though open to the vacuum", "r²SCAN": {"site_without_the_guest": {"neighbours": "8 Al at a mean 2.54 Å and 1 Cu at a mean 2.46 Å", "Voronoi_volume_A3": 13.7}, "guest_to_neighbours_A": {"Al": [2.54, 2.54, 2.55, 2.55, 2.74, 2.74, 2.74, 2.74], "Cu": [2.59]}, "largest_move_of_the_host_A": 0.2, "change_in_work_function_eV": -0.03, "segregation_energy_eV": -0.04}, "change_in_work_of_separation_eV_per_guest": {"r²SCAN": -0.23, "PBEsol": -0.19, "RPBE": -0.21}, "at_this_coverage": {"r²SCAN": {"J_m2": -0.05, "percent_of_the_clean_work": -3.0}}, "agreement": "The methods agree on the sign. In r²SCAN, PBEsol and RPBE it lowers the work of this parting, which may not be the easiest. They span 0.04 eV, or 17% of the largest."}, "with_the_guest_on_the_face_of_the_other_material": "No form there counted, so there's no value, though that parting may be the easier one."}, "structure": {"about": "The lowest form at the interface, relaxed in r²SCAN, in Å, from the guest outwards. The interface is normal to z.", "cell": [[6.001, 6.001, 0.0], [-6.001, 6.001, 0.0], [0.0, 0.0, 23.593]], "atoms": "Zn 0.00 0.00 0.00; Cu 0.00 0.01 -2.46; Al 1.55 -1.50 1.28; Al -1.52 -1.53 1.28; Al 1.49 1.57 1.28; Al -1.55 1.50 1.28; Al -2.11 -0.95 -1.40; Al 0.95 -2.11 -1.40; Al -0.95 2.12 -1.39; Al 2.12 0.96 -1.39; Ti 0.00 0.01 3.35; N 1.50 -1.49 3.24; N -1.50 -1.49 3.24; N 1.50 1.51 3.24; N -1.50 1.51 3.24; Cu 3.00 -3.00 0.04; Cu -3.00 -2.99 0.04; Al -0.95 -3.95 -1.35; Al -3.95 0.96 -1.35; Al 3.95 -0.94 -1.36; Al 0.95 3.95 -1.36; Al -0.95 -2.04 -3.69; Al 2.05 -0.95 -3.69; Al -2.04 0.96 -3.69; Al 0.96 2.05 -3.69; Ti 0.00 -2.99 3.34; Ti 3.00 0.01 3.34; Ti -3.00 0.01 3.34; Ti 0.00 3.01 3.34; Al 1.44 -4.43 1.26; Al 4.44 1.45 1.27; Al -4.45 -1.44 1.27; Al -1.46 4.47 1.27; Cu 0.01 0.01 -4.89; Cu -3.00 -2.99 -2.48; Cu 3.00 -2.99 -2.48; N 0.00 0.01 5.39; Ti 3.00 -2.99 3.35; Ti -3.00 -2.99 3.35; Al -3.96 -0.95 -3.70; Al 0.96 -3.96 -3.70; Al -0.95 3.97 -3.70; Al 3.97 0.97 -3.70; N 1.50 -4.49 3.23; N -1.50 -4.49 3.23; N -4.50 -1.49 3.23; N 4.50 -1.49 3.24; Ti 1.50 -1.49 5.37; Ti -1.50 -1.49 5.37; Ti -1.50 1.51 5.37; Ti 1.50 1.51 5.37; Cu 0.00 -6.00 0.06; N 0.00 -2.99 5.39; N -3.00 0.01 5.39; N 3.00 0.01 5.39; N 0.00 3.01 5.39; Cu -2.99 -2.99 -4.89; Cu 3.01 -2.99 -4.89; Cu 0.01 -5.99 -2.46; Al -2.03 -0.96 -6.11; Al -0.96 2.04 -6.10; Al 0.97 -2.03 -6.11; Al 2.04 0.97 -6.10; N -3.00 -2.99 5.39; N 3.00 -2.99 5.39; Ti 0.00 -5.99 3.34; Ti 1.50 -4.49 5.37; Ti -1.50 -4.50 5.37; Ti -4.50 -1.49 5.37; Ti 4.50 -1.49 5.37; Cu 0.01 0.01 -7.29; Al -0.95 -3.96 -6.10; Al -3.96 0.97 -6.10; Al 3.97 -0.96 -6.11; Al 0.97 3.97 -6.11; Ti 0.01 0.01 7.50; Cu 0.01 -5.99 -4.88; N -1.50 -1.49 7.53; N 1.50 -1.49 7.53; N -1.49 1.51 7.53; N 1.51 1.51 7.53; N 0.00 -5.99 5.39; Ti 0.01 -2.99 7.50; Ti -2.99 0.01 7.50; Ti 0.01 3.01 7.50; Ti 3.01 0.01 7.50; Cu -2.99 -2.99 -7.29; Cu -2.99 3.01 -7.29; Ti -3.00 -2.99 7.50; Ti 3.01 -2.99 7.50; Al -0.95 -2.03 -8.50; Al -2.04 0.96 -8.50; Al 2.05 -0.95 -8.50; Al 0.96 2.05 -8.50; N -1.49 -4.49 7.53; N -4.50 -1.49 7.53; N 1.51 -4.49 7.53; N 4.50 -1.49 7.53; Al -3.95 -0.95 -8.50; Al 0.96 -3.95 -8.50; Al 3.96 0.96 -8.50; Al -0.95 3.97 -8.50; Cu 0.01 -5.99 -7.29; N 0.01 0.01 9.59; Ti 0.01 -5.99 7.50; Cu 0.01 0.01 -9.69; Ti -1.50 -1.48 9.60; Ti 1.50 -1.50 9.60; Ti -1.48 1.52 9.60; Ti 1.52 1.50 9.60; N 0.01 -2.99 9.57; N -2.99 0.01 9.57; N 3.01 0.01 9.57; N 0.01 3.01 9.57; N -2.99 -2.99 9.59; N 3.01 -2.99 9.59; Cu -2.99 -2.99 -9.69; Cu 3.01 -2.99 -9.69; Ti -1.48 -4.48 9.60; Ti -4.48 1.50 9.60; Ti 4.50 -1.48 9.60; Ti 1.50 4.50 9.60; Al -2.00 -0.99 -10.89; Al 1.00 -2.00 -10.89; Al -0.99 2.01 -10.89; Al 2.01 1.00 -10.89; N 0.01 -5.99 9.59; Cu 0.01 -5.99 -9.69; Cu 0.01 0.01 11.50; Al -0.99 -3.99 -10.89; Al -3.99 1.00 -10.89; Al 4.00 -0.99 -10.89; Al 1.00 4.00 -10.89; Cu -2.99 -2.99 11.50; Cu 3.01 -2.99 11.50; Cu 0.01 -5.99 11.50"}, "run_times": ["relaxations with the learned potential PET-MAD, which propose the guest's sites, 3 runs (96 to 136 atoms): 54 to 88 s each on 16 vCPUs (AMD EPYC, Intel Xeon).", "r²SCAN relaxation, 8 runs (96 to 136 atoms): 94 to 664 s each on 8 vCPUs (AMD EPYC, Intel Xeon).", "r²SCAN single point, with a search for lower electronic states, in the DFT code, 2 runs (96 atoms): 359 to 474 s each on 8 vCPUs (AMD EPYC).", "PBEsol stresses of the perfect crystal, for its lattice, in the DFT code (6 atoms): 51 s on 16 vCPUs (AMD EPYC).", "PBEsol single point, with a search for lower electronic states, in the DFT code, 2 runs (96 atoms): 186 to 305 s each on 8 vCPUs (Intel Xeon).", "RPBE stresses of the perfect crystal, for its lattice, in the DFT code (6 atoms): 49 s on 16 vCPUs (AMD EPYC).", "RPBE single point, with a search for lower electronic states, in the DFT code, 2 runs (96 atoms): 215 to 235 s each on 8 vCPUs (AMD EPYC, Intel Xeon).", "r²SCAN single point, with a search for lower electronic states, in the DFT code, 2 runs (136 atoms): 441 to 794 s each on 16 vCPUs (AMD EPYC).", "PBEsol single point, with a search for lower electronic states, in the DFT code, 2 runs (136 atoms): 23 to 32 s each on one H100.", "PBEsol single point, with a search for lower electronic states, in the DFT code (136 atoms): 371 s on 16 vCPUs (AMD EPYC).", "RPBE single point, with a search for lower electronic states, in the DFT code, 2 runs (136 atoms): 26 to 32 s each on one H100.", "RPBE single point, with a search for lower electronic states, in the DFT code (136 atoms): 401 s on 16 vCPUs (AMD EPYC).", "r²SCAN single point, with a search for lower electronic states, in the DFT code (136 atoms): 48 s on one H200.", "r²SCAN single point, with a search for lower electronic states, in the DFT code (136 atoms): 58 s on one H100.", "PBEsol single point, with a search for lower electronic states, in the DFT code (136 atoms): 27 s on one H200.", "RPBE single point, with a search for lower electronic states, in the DFT code (136 atoms): 24 s on one H200."]}